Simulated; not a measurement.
{"formula": "Os3AlSi2", "space_group": "P4/mmm", "property": "orbital make-up of the electronic states", "method": {"name": "r²SCAN, with Löwdin's projections of the states", "program": "our DFT code", "known_error": "In our tests on 61 crystals, our DFT code and VASP agreed within 0.05 eV on a centre and 1 point on a share nine times in ten, but another choice of orbitals often changes a share by 10 to 60% of itself, and typically moves a centre by 0.1 eV, or by 0.3 for an early metal's d and 0.7 for a metal's p."}, "notes": ["Our DFT code projects the states on free atoms' orbitals, made orthogonal by Löwdin's method, and our own script averages over energy, so counts and shares are approximate.", "A shell's centre is the mean energy of the middle 80% of its filled states, over all its element's atoms, and its marks are the means around their 10% and 90% points. Its count includes its share of the bonds, so a formally empty shell has one too.", "Energies are from the Fermi level, and states are counted down to −12 eV, or −17 for Al 3p and Si 3p. A shell may have gaps between its marks, so its centre is a mean and needn't be a level. Weight in a distant band can pull a mark far out, and the centre too.", "Densities of states are of both spins, and are converged to about 5%, except beside narrow peaks and in dips. Those at the Fermi level are averaged over about 0.1 eV, so beside a steep edge they take in its tail.", "The rest of the states lies in shells that aren't named, such as most elements' outer s, or in no orbital, as between the atoms. Most metals' empty p shells aren't projected on, so their neighbours' counts and shares take in part of that weight.", "These states are calculated without spin–orbit coupling, which would split Os 5d."], "values": {"filled_shells": {"Os 5d": {"electrons_per_atom": 7.3, "centre_eV": -3.16, "lower_mark_eV": -6.9, "upper_mark_eV": -0.8}, "Al 3p": {"electrons_per_atom": 2.1, "centre_eV": -4.76, "lower_mark_eV": -9.2, "upper_mark_eV": -1.4}, "Si 3p": {"electrons_per_atom": 2.6, "centre_eV": -5.45, "lower_mark_eV": -9.5, "upper_mark_eV": -1.8}}, "states_at_the_fermi_level_per_eV_per_atom": 0.36, "mean_states_per_eV_per_atom_in_ranges_from_the_fermi_level": {"−1.5 to 0 eV": 0.66, "−0.3 to 0 eV": 0.44, "0 to 0.3 eV": 0.28, "0 to 1.5 eV": 0.14}, "shares_at_the_fermi_level_percent": {"Os 5d": 76, "Si 3p": 8, "Al 3p": 4, "the rest": 12}, "states_at_the_fermi_level_per_eV_per_atom_of_its_element": {"Os 5d": 0.54, "Al 3p": 0.094, "Si 3p": 0.082}}, "structure": {"cell": {"a": 2.947, "c": 8.9}, "sites": [["Os", "1a", 0, 0, 0], ["Os", "2g", 0, 0, 0.3237], ["Al", "1d", 0.5, 0.5, 0.5], ["Si", "2h", 0.5, 0.5, 0.1696]], "relaxed_in": "r²SCAN", "starting_structure": "a calculated one from the Alexandria database"}, "ground_state": {"method": "r²SCAN", "program": "our DFT code", "energy_above_hull_meV_per_atom": 0, "magnetic_order": "none"}, "notes_on_the_results": {"notes": ["Within 1.5 eV of the Fermi level the density of states, per eV and atom and averaged over about 0.1 eV, is highest (1.00) at −1.40 eV. Within 1.5 eV of the Fermi level it is lowest (0.084) at +0.90 eV."]}, "run_times": {"this_property": ["Our DFT code, r²SCAN single point with density of states (6 atoms, 576 k-points, 3,872-point k-mesh for the density of states): 46 s on 4 vCPUs (Intel Xeon)."]}}